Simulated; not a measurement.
{"material": "amorphous As₃₃Ge₃₂Se₃₅", "nominal_atomic_percent": {"As": 33.0, "Ge": 32.0, "Se": 35.0}, "how_its_cells_were_made": "A learned potential (a NEP) cooled 6 melts of about 100 atoms (starting temperature 1200 K) at 0.7 K/ps, under 0.3 GPa, and another, PET-MAD, annealed them. VASP, in r²SCAN+rVV10 without spin, then relaxed each glass's atoms and volume at 0 K. The melts were cooled under a load, which was chosen to bring six trial glasses near their measured densities. So fast a quench leaves more disorder than a real glass has, and the composition may really crystallise or unmix.", "cell": "Number 1 of 6. One cell's values scatter about the glass's.", "atoms_in_the_cell": {"As": 32, "Ge": 31, "Se": 34}, "structure": {"method": "A learned potential's quench, last relaxed in r²SCAN+rVV10 by our DFT code.", "cubic_cell_side_angstrom": 13.742, "positions_angstrom": {"As": [[8.3, 10.29, 3.3], [9.71, 5.69, 12.59], [9.65, 1.86, 11.24], [4.67, 5.27, 8.53], [8.09, 8.02, 4.26], [0.04, 0.94, 9.42], [9.28, 0.55, 2.96], [5.01, 3.17, 7.28], [1.08, 12.72, 8.38], [10.45, 13.41, 10.81], [0.63, 2.14, 13.32], [2.28, 3.2, 11.78], [6.94, 5.04, 9.58], [0.17, 11.25, 3.71], [3.41, 1.56, 8.36], [3.85, 8.7, 7.68], [11.74, 11.96, 4.59], [11.73, 7.2, 12.67], [11.55, 0.01, 8.63], [8.1, 7.21, 0.1], [12.63, 11.55, 8.38], [4.84, 1.67, 10.35], [9.9, 1.7, 13.61], [12.08, 12.47, 12.4], [8.68, 13.38, 5.17], [6.86, 11.8, 4.64], [8.62, 11.46, 10.79], [4.07, 6.51, 6.47], [6.32, 8.83, 7.66], [11.0, 12.63, 2.29], [6.74, 2.6, 8.97], [10.58, 4.0, 0.59]], "Ge": [[6.71, 5.24, 0.57], [3.48, 6.99, 13.06], [11.64, 6.22, 2.52], [9.23, 6.91, 2.3], [4.1, 10.11, 12.89], [2.16, 11.72, 10.34], [1.03, 9.28, 4.97], [12.57, 10.7, 10.71], [7.24, 12.22, 0.76], [2.54, 2.6, 2.21], [13.58, 6.44, 5.47], [5.64, 13.13, 9.99], [8.97, 2.92, 5.66], [0.65, 12.38, 1.28], [1.55, 3.09, 9.23], [1.77, 5.58, 12.01], [7.56, 2.13, 0.67], [10.56, 9.82, 4.31], [3.29, 9.95, 5.62], [12.37, 6.29, 10.38], [1.64, 13.06, 4.58], [12.63, 3.81, 13.01], [7.26, 11.0, 6.96], [10.77, 9.0, 11.36], [0.12, 0.32, 11.78], [10.8, 6.94, 8.31], [5.9, 7.85, 5.45], [1.29, 3.06, 5.02], [9.83, 8.28, 6.17], [8.93, 5.18, 7.98], [4.18, 2.93, 13.72]], "Se": [[1.0, 6.56, 9.99], [3.5, 12.31, 5.86], [7.12, 1.48, 5.35], [2.38, 13.29, 12.1], [0.36, 0.98, 5.76], [4.33, 5.38, 1.05], [0.77, 4.61, 6.78], [1.08, 7.31, 3.62], [5.84, 0.57, 1.16], [0.42, 3.64, 2.93], [6.67, 3.57, 12.58], [4.71, 9.2, 3.89], [7.31, 13.05, 8.3], [11.1, 8.74, 2.12], [12.82, 0.39, 1.98], [1.01, 9.84, 11.15], [5.71, 10.43, 0.99], [9.45, 10.4, 12.79], [3.56, 2.82, 4.44], [7.95, 5.06, 5.74], [2.54, 13.71, 2.43], [10.04, 3.01, 7.77], [9.6, 10.67, 7.08], [4.38, 11.16, 9.6], [2.55, 8.68, 0.6], [7.14, 12.94, 11.96], [0.29, 5.57, 0.12], [9.23, 8.18, 9.77], [7.46, 3.89, 2.37], [13.51, 8.42, 6.84], [5.1, 7.98, 11.75], [11.35, 5.86, 4.95], [10.62, 2.27, 4.06], [12.17, 3.91, 10.68]]}}, "density": {"method": "The volume that VASP's r²SCAN+rVV10 gave after the learned potential's quench.", "known_error": "It was about 4% under the measured density in 32 chalcogenide glasses and films.", "g_per_cm3": 4.69}, "thermal_conductivity": {"method": "Calculated by the harmonic theory of Allen and Feldman, in r²SCAN+rVV10 without spin, by our plane-wave PAW DFT code. That relaxed the cell's atoms again at its volume, to 0.003 eV/Å, and found its force constants by perturbation theory, at 300 eV and Γ. They were interpolated to 4×4×4 wavevectors, with the long-ranged forces of the Born charges. A mode's diffusivity sums its couplings to the others by the heat flux, and we gave that sum's delta function a Gaussian's standard deviation of 0.46 meV, which is four spacings of the lower half of the modes. The modes have Bose–Einstein statistics, and the structure is frozen at every temperature. Anharmonicity, the long free paths of sound waves, any electrons' heat and a film's interfaces are left out.", "known_error": "It usually reads low, and it failed its check on changes. For about 35 chalcogenide glasses and films at room temperature, it gave a median of about 0.75 of the measured value, and 0.6 to 1.15 for eight in ten. Most bulk selenides read about 0.7, as did Ge₂Sb₂Te₅, the best-measured film, while one laboratory's films and two Te-rich glasses mostly read high. It followed the changes among bulk Ge–Ga–Se glasses, but among like tellurides it did worse than assuming none. Other temperatures are unchecked, and many such glasses soften or crystallise below 600 K.", "at_300_k_w_per_m_k": 0.182, "along_x_y_and_z_at_300_k_w_per_m_k": [0.186, 0.233, 0.127], "by_temperature_w_per_m_k": {"100 K": 0.162, "150 K": 0.173, "200 K": 0.178, "250 K": 0.181, "300 K": 0.182, "400 K": 0.184, "500 K": 0.184, "600 K": 0.185}}, "dielectric_response": {"method": "Perturbation theory in r²SCAN+rVV10 by our DFT code, on one shifted k-point, with the ions' part from the harmonic modes at Γ. One soft mode can dominate that part in a cell.", "known_error": "These weren't checked against measurements, and defect levels in a quenched cell's gap can inflate them. In 99 chalcogenide cells the electronic constant was a median 6% above that of a method in VASP, and the static one 9%. In this cell, the program warned that the k-points may be too few for this response.", "electronic_dielectric_constant": 12.2, "static_dielectric_constant": 18.4, "mean_born_charges_e": {"As": -0.12, "Ge": 2.05, "Se": -1.76}}, "run_times": ["r²SCAN+rVV10 relaxation, perturbation theory with a field and Allen–Feldman sums in our DFT code (97 atoms): 955 s on 16 vCPUs (AMD EPYC)."]}